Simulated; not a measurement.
{"material": "amorphous ZrSiO₄", "defect": "interstitial Cl", "method": "These results are calculated by density functional theory, in the hybrid HSE06 unless a key names another functional. The film is modelled by 6 periodic cells, with no surface, which were chosen from 8 for a low energy, a wide gap and few dangling bonds. First the learned potential PET-MAD-S 1.6 quenched them from the melt at about 70 K/ps, with springs to keep hot anions from pairing. r²SCAN then aged each by keeping whichever of over 100 local disturbances lowered it, and r²SCAN+rVV10 relaxed it to zero stress. Plain r²SCAN then relaxed its atoms once more. Each site is a random hollow of a cell. The film only relaxes about the defect, and isn't melted or annealed with it, so an impurity that was there during growth may be bonded otherwise. The search can move the defect by a bond or more, and to another place at each charge. Our plane-wave PAW DFT code relaxed each charge at fixed volume and spin, first in r²SCAN (500 eV) from distorted starts and from the neighbouring charges' structures, and then in HSE06 (450 eV) from the best of those, at Γ. Spin–orbit coupling and zero-point motion are left out. Charged cells have Kumagai and Oba's correction, and vertical levels that of Gake et al., both in our own code, with the film's dielectric constants from perturbation theory in r²SCAN, at Γ in one to three of its cells.", "known_error": "In our tests, mostly on vacancies, H and main-group guests in oxides and nitrides, a site's thermodynamic level in HSE06 moved by 0.05 eV in VASP at the same structures (root mean square), by 0.2 in a cell four times as large, and by 0.2 with 60% more starts, which moved a mean of six sites by 0.1. Most hardly moved, and a few by 1 eV or more. Those starts moved HSE06's vertical levels by 0.4 eV, and formation energies in both HSE06 and r²SCAN by 0.2, apart from two sites in Si₃N₄. Where we compared them, HSE06's gaps of such cells lay from about 1.5 eV under measured ones (SiO₂ and AlN) to about 1 over (Nb₂O₅), so whether a level near an edge is in a real film's gap isn't settled.", "check_against_measurements": "In HSE06, eleven vertical levels in amorphous oxides were 0.9 eV from measured absorption, photoemission and detrapping energies (root mean square), which misses our bar of 0.6, though an absorption also has the attraction that these leave out. The error in a change was 1.2 eV, against 2.1 for predicting none. HSE06's thermodynamic levels in two silicate glasses failed against redox potentials in melts: under 80% of pairs were in order, and changes were worse than predicting none. A melt compensates each charge and these cells don't, and the errors follow the defect's charge, by about 1 eV for each unit.", "definitions": "A level is the Fermi level at which two relaxed charges are equal in energy, whatever barrier lies between them. A vertical level keeps the atoms of its first charge, and has no attraction between electron and hole. Each method's edges are its own highest filled and lowest empty levels of the same cell with nothing added. They can be tail states, and they and the film's own traps can lie on the miscoordinated atoms that a fast quench leaves. U is the level at which a charge gains an electron less that at which it loses one. It is given only at sites where every carrier is on or beside the defect, so its mean needn't be the difference of the mean levels. A carrier counts as spread if under about half of it lies in a sphere of 15 atoms' volume. So small a cell can't hold a shallow, hydrogen-like state. A state with no unpaired electron is spin-restricted. Each method has its own state of each charge, which is the lowest that it found, except that one with a spread carrier has to be 0.7 eV lower to count, and one with a carrier trapped elsewhere 0.5 eV. Charges that weren't tried can be lower, as the film itself can trap further carriers. A bond is any contact within 0.45 Å of the covalent radii's sum that no third atom bridges at over 80°. Formation energies have the Fermi level at the method's own valence edge, and exchange atoms with Cl₂ molecules. They leave out what the glass itself gained, where undoing the defect shows a gain. An atom's spin or share is that in its Voronoi cell.", "charges_tried": ["+1", "0", "−1"], "site": "6 of 6", "place_angstrom": [2.83, 2.65, 3.62], "the_host_cells_atoms_by_number_of_bonds_in_r2scan": {"O": {"2": 35, "3": 34, "4": 3}, "Si": {"4": 18}, "Zr": {"5": 2, "6": 10, "7": 6}}, "structure_before_relaxing_made_from_the_r2scan_host": {"lattice_angstrom": [[11.493, 0.127, -0.229], [0.129, 11.53, 0.532], [-0.223, 0.533, 11.874]], "positions_angstrom": {"O1": [0.69, 11.19, 5.48], "O2": [3.76, 3.92, 1.26], "O3": [10.2, 10.14, 3.83], "O4": [6.95, 8.45, 7.84], "O5": [6.27, 6.02, 8.61], "O6": [3.19, 11.39, 8.85], "O7": [3.93, 5.15, 7.48], "O8": [8.71, 8.94, 1.39], "O9": [8.44, 11.08, 5.5], "O10": [2.68, 10.1, 6.4], "O11": [10.08, 3.16, 7.82], "O12": [5.23, 7.72, 4.8], "O13": [10.98, 7.57, 9.25], "O14": [10.46, 5.07, 10.06], "O15": [11.54, 8.64, 5.4], "O16": [4.95, 1.86, 7.53], "O17": [3.82, 9.1, 10.24], "O18": [7.54, 11.36, 7.92], "O19": [10.24, 3.72, 0.63], "O20": [3.02, 7.05, 5.9], "O21": [3.48, 1.28, 5.2], "O22": [6.88, 4.84, 4.14], "O23": [6.75, 7.47, 2.42], "O24": [1.28, 9.05, 11.17], "O25": [6.57, 9.98, 9.75], "O26": [8.97, 4.36, 5.8], "O27": [11.13, 8.78, 13.45], "O28": [5.29, 3.03, 3.14], "O29": [2.55, 6.64, 0.9], "O30": [4.29, 5.33, 4.16], "O31": [8.18, 4.93, 10.75], "O32": [4.55, 6.66, 10.72], "O33": [1.39, 9.73, 3.57], "O34": [9.21, 3.63, 3.26], "O35": [4.28, 10.37, 4.34], "O36": [6.21, 10.03, 1.52], "O37": [0.1, 1.9, 9.8], "O38": [2.37, 0.59, 2.05], "O39": [9.17, 9.41, 8.63], "O40": [11.55, 9.71, 7.76], "O41": [2.96, 7.49, 3.36], "O42": [4.43, 7.83, 7.79], "O43": [8.82, 8.46, 5.57], "O44": [0.95, 11.07, 9.72], "O45": [5.23, 10.45, 7.42], "O46": [7.61, 9.39, 3.67], "O47": [5.19, 3.4, 5.66], "O48": [7.07, 6.38, 6.16], "O49": [8.57, 1.82, 6.14], "O50": [11.35, 6.31, 6.96], "O51": [7.18, 7.32, 10.57], "O52": [2.22, 6.84, 8.62], "O53": [2.78, 11.99, 0.08], "O54": [0.15, 0.36, 0.32], "O55": [9.56, 6.41, 0.81], "O56": [5.38, 3.83, 9.91], "O57": [4.55, 0.02, 10.54], "O58": [10.07, 11.45, 10.59], "O59": [1.4, 2.62, 0.62], "O60": [7.43, 3.57, 7.74], "O61": [6.29, 3.94, 0.83], "O62": [5.07, 1.53, 1.05], "O63": [3.18, 9.65, 1.08], "O64": [9.4, 2.46, 10.74], "O65": [1.08, 3.78, 8.33], "O66": [8.83, 6.71, 8.18], "O67": [0.55, 1.43, 7.18], "O68": [9.76, 8.74, 11.14], "O69": [8.99, 6.11, 3.79], "O70": [1.56, 5.66, 10.85], "O71": [0.67, 4.98, 2.42], "O72": [6.17, 1.0, 5.34], "Si73": [4.84, 1.78, 5.86], "Si74": [0.12, 2.5, 8.3], "Si75": [5.39, 4.18, 4.24], "Si76": [7.24, 8.97, 2.07], "Si77": [8.52, 4.61, 4.3], "Si78": [9.54, 4.05, 10.99], "Si79": [10.55, 1.3, 10.58], "Si80": [7.65, 9.83, 8.53], "Si81": [5.1, 3.08, 1.51], "Si82": [3.36, 6.64, 7.47], "Si83": [7.32, 6.81, 7.65], "Si84": [8.76, 3.23, 6.93], "Si85": [0.22, 9.81, 4.7], "Si86": [9.93, 8.02, 0.87], "Si87": [7.61, 0.58, 5.95], "Si88": [3.86, 6.85, 4.49], "Si89": [8.87, 9.81, 4.64], "Si90": [1.6, 1.04, 0.66], "Zr91": [2.65, 11.39, 4.5], "Zr92": [10.99, 9.79, 9.79], "Zr93": [1.9, 8.35, 1.93], "Zr94": [1.38, 11.11, 7.67], "Zr95": [9.2, 6.89, 10.25], "Zr96": [5.49, 4.02, 8.0], "Zr97": [1.93, 4.5, 0.93], "Zr98": [0.52, 5.55, 8.96], "Zr99": [2.58, 10.75, 10.82], "Zr100": [4.62, 11.22, 1.19], "Zr101": [10.51, 8.03, 7.04], "Zr102": [10.24, 4.96, 2.11], "Zr103": [5.49, 8.12, 9.6], "Zr104": [6.39, 4.79, -0.94], "Zr105": [2.58, 7.43, 10.82], "Zr106": [4.42, 9.31, 6.1], "Zr107": [7.33, 7.28, 4.37], "Zr108": [5.13, 11.56, 9.09], "Cl109": [2.83, 2.65, 3.62]}}, "gap_in_hse06_ev": 5.68, "gap_in_r2scan_ev": 4.44, "levels": [{"charges": "+1/0", "above_valence_edge_in_hse06_ev": 2.01, "below_conduction_edge_in_hse06_ev": 3.67, "above_valence_edge_in_r2scan_ev": 1.1}, {"charges": "0/−1", "above_valence_edge_in_hse06_ev": 1.78, "below_conduction_edge_in_hse06_ev": 3.9, "above_valence_edge_in_r2scan_ev": 0.94}, {"charges": "+1/−1", "above_valence_edge_in_hse06_ev": 1.89, "below_conduction_edge_in_hse06_ev": 3.78, "above_valence_edge_in_r2scan_ev": 1.02}], "vertical_levels": [{"from_charge": "+1", "to_charge": "0", "above_valence_edge_in_hse06_ev": 5.41, "below_conduction_edge_in_hse06_ev": 0.27}, {"from_charge": "0", "to_charge": "+1", "above_valence_edge_in_hse06_ev": -0.61, "below_conduction_edge_in_hse06_ev": 6.29, "notes_on_hse06": ["Here it lies within the valence band."]}, {"from_charge": "0", "to_charge": "−1", "above_valence_edge_in_hse06_ev": 3.96, "below_conduction_edge_in_hse06_ev": 1.72}, {"from_charge": "−1", "to_charge": "0", "above_valence_edge_in_hse06_ev": 0.3, "below_conduction_edge_in_hse06_ev": 5.38}], "u_by_charge_in_hse06_ev": {"0": -0.23}, "states_in_hse06": [{"charge": "+1", "unpaired_electrons": 0, "carriers": "on or beside the defect", "lowest_of_the_charges_tried_at_fermi_levels": "below 1.89 eV", "formation_energy_in_hse06_ev": -1.24, "formation_energy_in_r2scan_ev": -0.66, "correction_included_in_hse06_ev": 0.3, "bonds_of_the_added_Cl": "O at 1.68 Å", "new_bonds_between_anions": ["O71–Cl109 at 1.68 Å"], "other_minima": [{"uncorrected_energy_over_this_in_hse06_ev": 1.24, "unpaired_electrons": 2, "carriers": "some trapped elsewhere in the film"}], "unpaired_electrons_tried_in_either_method": [0, 2], "starts": {"HSE06": 2, "r²SCAN": 27}, "largest_force_ev_per_angstrom": 0.038, "relaxed_positions_of_atoms_that_moved_over_0.15_angstrom": {"O2": [3.63, 3.88, 1.14], "O9": [8.53, 11.22, 5.35], "O14": [10.43, 5.18, 9.91], "O18": [7.67, 11.19, 7.82], "O19": [10.82, 4.36, 0.54], "O26": [9.06, 4.19, 5.56], "O27": [11.0, 8.33, 13.69], "O29": [2.35, 6.54, 0.9], "O31": [8.32, 5.06, 11.0], "O34": [9.26, 3.93, 2.92], "O39": [9.02, 9.23, 8.97], "O40": [11.28, 9.87, 7.76], "O55": [9.2, 6.5, 0.96], "O56": [5.54, 3.82, 9.86], "O59": [1.36, 2.49, 0.72], "O60": [7.46, 3.71, 7.6], "O64": [9.64, 2.68, 11.09], "O68": [9.95, 8.66, 11.27], "O71": [0.93, 5.05, 2.76], "Si77": [8.53, 4.65, 4.15], "Si78": [9.76, 4.29, 11.12], "Zr95": [9.18, 7.02, 10.15], "Zr97": [1.81, 4.38, 0.81], "Zr102": [10.32, 5.43, 2.18], "Cl109": [1.09, 4.05, 4.11]}}, {"charge": "0", "unpaired_electrons": 1, "carriers": "on or beside the defect", "formation_energy_in_hse06_ev": 0.77, "formation_energy_in_r2scan_ev": 0.44, "bonds_of_the_added_Cl": "Zr at 2.61 Å", "atoms_with_most_spin": [{"atom": "Cl109", "spin": 0.53}, {"atom": "O71", "spin": 0.47, "from_the_added_atom_angstrom": 2.3, "bonds": "Zr at 2.04, Zr at 2.05 Å"}], "other_minima": [{"uncorrected_energy_over_this_in_hse06_ev": 0.29, "unpaired_electrons": 1}], "unpaired_electrons_tried_in_either_method": [1], "starts": {"HSE06": 2, "r²SCAN": 28}, "largest_force_ev_per_angstrom": 0.016, "relaxed_positions_of_atoms_that_moved_over_0.15_angstrom": {"O22": [6.74, 4.93, 4.15], "O26": [8.89, 4.24, 5.67], "O34": [8.88, 3.63, 3.07], "O71": [0.7, 5.23, 2.28], "Si77": [8.36, 4.58, 4.21], "Cl109": [0.47, 3.75, 4.04]}}, {"charge": "−1", "unpaired_electrons": 0, "lowest_of_the_charges_tried_at_fermi_levels": "above 1.89 eV", "formation_energy_in_hse06_ev": 2.55, "formation_energy_in_r2scan_ev": 1.38, "correction_included_in_hse06_ev": 0.02, "bonds_of_the_added_Cl": "Zr at 2.51 Å", "other_minima": [{"uncorrected_energy_over_this_in_hse06_ev": 0.13, "unpaired_electrons": 0}], "unpaired_electrons_tried_in_either_method": [0], "starts": {"HSE06": 2, "r²SCAN": 19}, "largest_force_ev_per_angstrom": 0.017, "relaxed_positions_of_atoms_that_moved_over_0.15_angstrom": {"O21": [3.54, 1.17, 5.36], "O35": [4.21, 10.53, 4.34], "O38": [2.54, 0.41, 1.86], "O71": [0.64, 5.13, 2.39], "Zr91": [2.52, 11.6, 4.48], "Zr106": [4.39, 9.46, 6.01], "Cl109": [1.35, 2.34, 3.75]}}]}